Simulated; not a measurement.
{"material": "amorphous Al₀.₉Ti₀.₁O₁.₅₅ on monolayer WS₂", "family": "amorphous insulators on monolayer channels", "design": {"channel": "WS2", "host": "Al", "guest": "Ti", "share": 0.1, "nitrogen": 0}, "what": "one periodic stack of amorphous Al₀.₉Ti₀.₁O₁.₅₅ and monolayer WS₂, with two interfaces", "formula": "Al46Ti5W12H8O83S24", "method": "A stack is periodic, with one perfect trigonal prismatic sheet of 12 formula units between the two faces of a film of the insulator. The film was melted and quenched alone by the learned potential PET-MAD, with every mass set to 25 u, and four hydrogens on each face, which extra anions balance (two H₂O in an oxide). Restraints kept it within 21 Å, the anions apart, and each hydrogen on an anion near its face. That potential, with D3's dispersion, laid the sheet on the film and set the stack's height. Then r²SCAN+rVV10 relaxed its atoms for up to about eight steps at Γ, and r²SCAN at one other k-point lined up the sheet and the film's middle by the potentials at their atoms. The insulator's edges are medians over 6 cells of the glass alone, which PET-MAD quenched and r²SCAN relaxed. They are from PBE0 with 1/ε∞ of exact exchange, in one snapshot of PET-MAD's zero-point and 300 K vibrations. The sheet is cut from the 2H crystal, as r²SCAN+rVV10 relaxes that. Its edges are the free sheet's in HSE06, each moved as spin–orbit coupling moves r²SCAN's. The code is our DFT code, but for the crystal, the spin–orbit shifts and the glass's ε∞, which are VASP's.", "check_against_measurements": {"summary": "This method failed its check, against 20 barriers for holes by photoemission on MoS₂ and WS₂ of one or more layers. A change of insulator was 1.31 eV off (root mean square), where 0.5 was allowed and predicting no change gives 1.28. The values were 1.0 eV off, and the worst, one each of TiO₂ and ZnO, 2.5 eV. Three changes of channel on silica were 0.95 eV off, against 0.57. Six conduction edges by internal photoemission were from 0.4 eV too low to 1.4 eV too high. These figures are from before hydrogen was tethered to the anions in the melt. The channel's gap, which the barrier for electrons subtracts, is unchecked, as are the density, the permittivity and the bonds.", "properties": {}}, "caveats": ["The barriers rest on the dipoles of the film's faces, which the potential and the assumed amount of hydrogen set, and the standard errors leave that out. The potential feels no long-range field, and nothing keeps a film unpolarised. So a stack's barriers are for the film's middle, between faces whose own can differ by 2 eV. An insulator that is grown on a sheet may meet it quite differently, and its screening of the sheet's gap isn't included.", "A stack has a gap if r²SCAN gives it over 0.3 eV at its one k-point. The others are averaged in, and the mean is unsound if they are the majority.", "By our own rule, a cell is partly crystallised if its cations' strongest Bragg peak is over half a perfect crystal's. Glassy ones have 0.15 to 0.4 of it, and some lie between.", "The hybrid's gaps of these glasses can miss those of real films by about 2 eV either way. Silica's is 9.9 eV against a measured 8.9 (Afanas'ev and Stesmans, 2000).", "The quick quench leaves defects in some films, such as molecules of water, or silicon with under four anions."], "against_photoemission": "This very pair wasn't compared. In the check's Al₂O₃ on monolayer WS₂, the barrier for holes is 0.32 eV above one group's measured value. This design may miss by another amount.", "this_stack": {"electron_barrier_ev": 2.426, "hole_barrier_ev": 2.455, "r2scan_gap_at_one_k_point_ev": 1.879}, "mean_of_all_stacks": {"electron_barrier_ev": 1.7, "hole_barrier_ev": 3.183, "percent_with_a_gap": 100.0}, "partly_crystallised": false, "strongest_bragg_peak_of_the_cations": 0.177, "closest_pair_across_without_hydrogen": {"atoms": "S–O", "angstrom": 2.98}, "hydrogens_on_no_anion": 0, "oxygens_with_two_or_more_hydrogens": 0, "quench_ps": 13.8, "structure_from_learned_potential": {"lattice_angstrom": [[10.97, 0.0, 0.0], [-5.485, 9.5, 0.0], [0.0, 0.0, 25.417]], "sites_fractional": [["W", 0.1669, 0.6683, 0.064], ["S", 0.8327, 0.3331, 0.0038], ["S", 0.8367, 0.3357, 0.1273], ["W", 0.3342, 0.0007, 0.066], ["S", 0.9984, 0.6671, 0.0038], ["S", 0.0018, 0.667, 0.1266], ["W", 0.1672, 0.1672, 0.0656], ["S", 0.8342, 0.8345, 0.0043], ["S", 0.8338, 0.8334, 0.1275], ["W", 0.335, 0.5007, 0.0643], ["S", 0.0002, 0.1656, 0.0037], ["S", 0.0019, 0.1693, 0.1271], ["W", 0.5012, 0.8339, 0.0657], ["S", 0.1674, 0.5007, 0.0026], ["S", 0.1673, 0.5017, 0.1236], ["W", 0.5013, 0.3352, 0.0661], ["S", 0.1672, 1.0, 0.0047], ["S", 0.1675, 0.0009, 0.1273], ["W", 0.6673, 0.6673, 0.0654], ["S", 0.3346, 0.3328, 0.0037], ["S", 0.3335, 0.3355, 0.1268], ["W", 0.8347, 0.0007, 0.0664], ["S", 0.5018, 0.6684, 0.0034], ["S", 0.4991, 0.666, 0.1266], ["W", 0.6694, 0.1678, 0.0669], ["S", 0.3356, 0.8356, 0.0037], ["S", 0.3327, 0.8325, 0.1265], ["W", 0.8333, 0.5002, 0.0655], ["S", 0.5041, 0.1689, 0.0061], ["S", 0.5007, 0.1677, 0.1277], ["W", 0.0, 0.8337, 0.0658], ["S", 0.6668, 0.5005, 0.0039], ["S", 0.6678, 0.5015, 0.1273], ["W", 0.9996, 0.3327, 0.0645], ["S", 0.6688, 0.0013, 0.0053], ["S", 0.6676, 0.9999, 0.1282], ["O", 0.0251, 0.6126, 0.5832], ["O", 0.1186, 0.7141, 0.8909], ["O", 0.1301, 0.3057, 0.7768], ["O", 0.6198, 0.663, 0.875], ["O", 0.1212, 0.9228, 0.6252], ["O", 0.0191, 0.4292, 0.495], ["O", 0.3711, 0.1451, 0.318], ["Al", 0.4287, 0.8435, 0.5164], ["Al", 0.1852, 0.1179, 0.317], ["O", 0.3453, 0.8649, 0.2954], ["Al", 0.8437, 0.0863, 0.2984], ["O", 0.7262, 0.0749, 0.6411], ["Al", 0.0969, 0.8998, 0.7792], ["Al", 0.8578, 0.2295, 0.6842], ["Al", 0.5869, 0.1086, 0.6434], ["Ti", 0.9701, 0.5992, 0.8507], ["O", 0.9796, 0.2579, 0.6339], ["O", 0.7512, 0.9668, 0.4421], ["O", 0.9628, 0.6411, 0.7047], ["O", 0.3576, 0.037, 0.9083], ["Al", 0.9619, 0.9139, 0.5904], ["O", 0.2837, 0.5288, 0.85], ["Al", 0.9189, 0.2584, 0.4768], ["O", 0.2176, 0.9489, 0.7269], ["O", 0.2165, 0.9675, 0.8315], ["O", 0.2456, 0.2304, 0.3758], ["Al", 0.6807, 0.3467, 0.442], ["O", 0.19, 0.2305, 0.2647], ["Al", 0.2698, 0.8703, 0.8742], ["O", 0.0203, 0.2108, 0.4356], ["O", 0.6955, 0.257, 0.6852], ["O", 0.2046, 0.7436, 0.6594], ["Al", 0.3594, 0.8313, 0.618], ["Al", 0.4005, 0.0777, 0.4539], ["O", 0.0652, 0.9232, 0.5299], ["Ti", 0.6089, 0.3537, 0.7097], ["O", 0.9702, 0.0331, 0.3272], ["O", 0.5759, 0.1605, 0.5809], ["O", 0.3006, 0.8785, 0.5567], ["Al", 0.503, 0.8661, 0.3181], ["Ti", 0.9683, 0.8166, 0.4736], ["O", 0.519, 0.9857, 0.3671], ["O", 0.0397, 0.1084, 0.5822], ["O", 0.48, 0.6869, 0.7767], ["O", 0.274, 0.6635, 0.5081], ["O", 0.2849, 0.4132, 0.6212], ["Al", 0.8176, 0.9311, 0.7499], ["Al", 0.4899, 0.2585, 0.56], ["Ti", 0.5991, 0.026, 0.8176], ["O", 0.5242, 0.0178, 0.4791], ["Al", 0.9651, 0.8651, 0.3436], ["O", 0.8038, 0.4561, 0.8737], ["Al", 0.633, 0.7331, 0.8146], ["O", 0.8922, 0.124, 0.7335], ["O", 0.7668, 0.2169, 0.8065], ["O", 0.5184, 0.4608, 0.3503], ["O", 0.4068, 0.4792, 0.5211], ["O", 0.4324, 0.2331, 0.7056], ["O", 0.7617, 0.4956, 0.407], ["Al", 0.8703, 0.1057, 0.5917], ["O", 0.1969, 0.4986, 0.242], ["O", 0.7605, 0.7418, 0.7705], ["Al", 0.4383, 0.493, 0.5875], ["Al", 0.6616, 0.0529, 0.4115], ["Al", 0.2091, 0.3506, 0.8407], ["Al", 0.141, 0.2517, 0.6256], ["Al", 0.3317, 0.6742, 0.8117], ["Ti", 0.0814, 0.6034, 0.5193], ["Al", 0.6971, 0.5955, 0.6214], ["O", 0.0157, 0.6838, 0.4716], ["O", 0.3344, 0.1576, 0.6044], ["Al", 0.659, 0.1659, 0.5209], ["Al", 0.4271, 0.2801, 0.3651], ["O", 0.7983, 0.9183, 0.5929], ["O", 0.1046, 0.3641, 0.3401], ["Al", 0.6755, 0.788, 0.4611], ["Al", 0.1699, 0.3344, 0.3954], ["O", 0.2333, 0.6966, 0.7578], ["O", 0.6891, 0.5416, 0.6883], ["O", 0.5646, 0.426, 0.5944], ["Al", 0.9608, 0.3078, 0.7908], ["O", 0.5146, 0.8661, 0.5779], ["O", 0.2957, 0.2592, 0.8544], ["O", 0.8257, 0.7084, 0.3283], ["O", 0.4597, 0.6991, 0.3302], ["Al", 0.7039, 0.5857, 0.3702], ["O", 0.4092, 0.9926, 0.6598], ["Al", 0.5347, 0.8126, 0.7256], ["Al", 0.0973, 0.3401, 0.2735], ["O", 0.9612, 0.9134, 0.4116], ["Al", 0.2396, 0.0046, 0.5617], ["Al", 0.8154, 0.6249, 0.745], ["O", 0.5097, 0.756, 0.4795], ["O", 0.6642, 0.9532, 0.2761], ["Al", 0.2747, 0.0815, 0.6696], ["O", 0.3971, 0.8406, 0.8454], ["O", 0.318, 0.4963, 0.419], ["O", 0.5793, 0.658, 0.6114], ["O", 0.0143, 0.497, 0.8062], ["O", 0.1374, 0.9338, 0.3214], ["O", 0.4501, 0.7796, 0.6663], ["Al", 0.0586, 0.5667, 0.7361], ["O", 0.7946, 0.7569, 0.496], ["Al", 0.3147, 0.859, 0.7149], ["O", 0.6221, 0.0378, 0.8896], ["Al", 0.9086, 0.0473, 0.4003], ["O", 0.9655, 0.3832, 0.7233], ["O", 0.0186, 0.2765, 0.8593], ["O", 0.6275, 0.6719, 0.4074], ["Al", 0.0376, 0.7247, 0.6373], ["Al", 0.0722, 0.1587, 0.7376], ["Al", 0.4631, 0.5842, 0.3731], ["O", 0.6371, 0.316, 0.5083], ["O", 0.1605, 0.1602, 0.6818], ["O", 0.356, 0.1308, 0.5116], ["O", 0.5082, 0.2348, 0.4152], ["Al", 0.3536, 0.142, 0.8511], ["O", 0.2781, 0.9564, 0.4124], ["O", 0.0014, 0.9863, 0.7653], ["Al", 0.3645, 0.5782, 0.4831], ["O", 0.4931, 0.9418, 0.7516], ["O", 0.818, 0.162, 0.5333], ["O", 0.7101, 0.4432, 0.7733], ["O", 0.7984, 0.0983, 0.3626], ["O", 0.5235, 0.1869, 0.8269], ["Al", 0.6275, 0.8374, 0.6253], ["Al", 0.3154, 0.9705, 0.3451], ["O", 0.8748, 0.7271, 0.615], ["O", 0.6999, 0.9255, 0.8038], ["O", 0.9291, 0.2134, 0.2534], ["O", 0.6975, 0.8599, 0.6967], ["Al", 0.698, 0.3302, 0.8261], ["O", 0.7552, 0.2273, 0.4445], ["O", 0.9692, 0.72, 0.7986], ["H", 0.1773, 0.5074, 0.2059], ["H", 0.2632, 0.2637, 0.2386], ["H", 0.6549, 0.9297, 0.2391], ["H", 0.2703, 0.7793, 0.2808], ["H", 0.5285, 0.6086, 0.8908], ["H", 0.4457, 0.0653, 0.9262], ["H", 0.9923, 0.3046, 0.8912], ["H", 0.7177, 0.0989, 0.9013]]}, "structure_after_r2scan": {"lattice_angstrom": [[10.97, 0.0, 0.0], [-5.485, 9.5, 0.0], [0.0, 0.0, 25.417]], "sites_fractional": [["W", 0.1724, 0.6711, 0.0671], ["S", 0.8382, 0.3361, 0.0065], ["S", 0.8416, 0.3379, 0.1306], ["W", 0.34, 0.004, 0.0685], ["S", 0.0039, 0.6702, 0.0066], ["S", 0.007, 0.6701, 0.13], ["W", 0.1731, 0.1706, 0.0682], ["S", 0.8398, 0.8373, 0.0068], ["S", 0.8396, 0.8366, 0.1307], ["W", 0.3404, 0.504, 0.0673], ["S", 0.0059, 0.1691, 0.0063], ["S", 0.0077, 0.1717, 0.1301], ["W", 0.5061, 0.8366, 0.0684], ["S", 0.1725, 0.5035, 0.0053], ["S", 0.1728, 0.5043, 0.1272], ["W", 0.5068, 0.3379, 0.0689], ["S", 0.1725, 0.0032, 0.0069], ["S", 0.1733, 0.0043, 0.1303], ["W", 0.673, 0.6706, 0.0685], ["S", 0.3405, 0.3366, 0.0062], ["S", 0.3392, 0.3381, 0.13], ["W", 0.8406, 0.0037, 0.069], ["S", 0.5075, 0.6714, 0.0061], ["S", 0.5053, 0.6695, 0.13], ["W", 0.6741, 0.1709, 0.0695], ["S", 0.3407, 0.8382, 0.0062], ["S", 0.3385, 0.8359, 0.1298], ["W", 0.8393, 0.5034, 0.0685], ["S", 0.509, 0.1722, 0.0081], ["S", 0.5061, 0.1706, 0.1308], ["W", 0.006, 0.837, 0.0687], ["S", 0.6729, 0.5039, 0.0067], ["S", 0.6735, 0.5044, 0.1305], ["W", 0.0055, 0.3361, 0.0676], ["S", 0.6744, 0.0044, 0.0078], ["S", 0.6728, 0.0024, 0.1308], ["O", 0.0236, 0.6127, 0.581], ["O", 0.1165, 0.7118, 0.8904], ["O", 0.1263, 0.3011, 0.7767], ["O", 0.6101, 0.6572, 0.8743], ["O", 0.12, 0.9214, 0.6239], ["O", 0.0164, 0.4294, 0.4934], ["O", 0.3701, 0.147, 0.3172], ["Al", 0.4282, 0.8442, 0.5154], ["Al", 0.1841, 0.1208, 0.3165], ["O", 0.3439, 0.8653, 0.2953], ["Al", 0.8438, 0.0909, 0.2979], ["O", 0.7226, 0.0699, 0.6402], ["Al", 0.0964, 0.8973, 0.7784], ["Al", 0.855, 0.2261, 0.6839], ["Al", 0.5851, 0.1068, 0.6422], ["Ti", 0.9677, 0.5963, 0.8502], ["O", 0.9772, 0.2548, 0.6338], ["O", 0.7511, 0.9671, 0.4413], ["O", 0.9613, 0.6386, 0.7036], ["O", 0.3612, 0.0335, 0.9083], ["Al", 0.9606, 0.9126, 0.5888], ["O", 0.2812, 0.5253, 0.8491], ["Al", 0.9178, 0.2576, 0.4763], ["O", 0.2163, 0.9453, 0.7259], ["O", 0.2146, 0.9657, 0.8312], ["O", 0.2456, 0.2316, 0.3757], ["Al", 0.68, 0.3474, 0.4411], ["O", 0.1926, 0.2379, 0.2651], ["Al", 0.2676, 0.8677, 0.8732], ["O", 0.02, 0.2098, 0.436], ["O", 0.6938, 0.2545, 0.6842], ["O", 0.2026, 0.7422, 0.6576], ["Al", 0.3567, 0.8308, 0.6165], ["Al", 0.3995, 0.077, 0.4524], ["O", 0.0643, 0.9238, 0.5284], ["Ti", 0.6068, 0.3517, 0.7085], ["O", 0.9696, 0.0356, 0.3259], ["O", 0.5758, 0.1612, 0.58], ["O", 0.2998, 0.8789, 0.5554], ["Al", 0.5025, 0.8678, 0.3177], ["Ti", 0.9673, 0.8177, 0.4722], ["O", 0.5194, 0.9859, 0.3672], ["O", 0.0389, 0.1074, 0.5814], ["O", 0.4776, 0.6841, 0.7756], ["O", 0.2728, 0.6643, 0.5067], ["O", 0.283, 0.4113, 0.6216], ["Al", 0.816, 0.9272, 0.7493], ["Al", 0.4887, 0.2581, 0.5589], ["Ti", 0.5967, 0.0215, 0.8164], ["O", 0.5234, 0.0178, 0.4783], ["Al", 0.9626, 0.8662, 0.3417], ["O", 0.8021, 0.4513, 0.873], ["Al", 0.63, 0.7293, 0.8138], ["O", 0.8889, 0.1189, 0.7324], ["O", 0.7641, 0.2129, 0.8057], ["O", 0.5172, 0.4615, 0.3489], ["O", 0.4026, 0.479, 0.5211], ["O", 0.4306, 0.2299, 0.705], ["O", 0.76, 0.4953, 0.4056], ["Al", 0.8695, 0.1044, 0.5909], ["O", 0.1966, 0.5085, 0.2468], ["O", 0.7583, 0.738, 0.7702], ["Al", 0.4357, 0.4923, 0.5875], ["Al", 0.6618, 0.0533, 0.4109], ["Al", 0.2056, 0.3466, 0.8406], ["Al", 0.1395, 0.2493, 0.6253], ["Al", 0.3287, 0.6703, 0.8106], ["Ti", 0.0798, 0.6043, 0.5171], ["Al", 0.6953, 0.5952, 0.6208], ["O", 0.017, 0.6864, 0.4693], ["O", 0.3331, 0.1568, 0.6032], ["Al", 0.6585, 0.167, 0.5198], ["Al", 0.4269, 0.2811, 0.3645], ["O", 0.7969, 0.9169, 0.5915], ["O", 0.0997, 0.3602, 0.3415], ["Al", 0.6753, 0.7883, 0.46], ["Al", 0.1696, 0.3347, 0.3962], ["O", 0.2314, 0.6928, 0.7562], ["O", 0.6886, 0.5406, 0.6875], ["O", 0.5627, 0.4258, 0.5935], ["Al", 0.9587, 0.3061, 0.7907], ["O", 0.5122, 0.8641, 0.5773], ["O", 0.2921, 0.2551, 0.8549], ["O", 0.8238, 0.7087, 0.3266], ["O", 0.461, 0.7008, 0.3292], ["Al", 0.7032, 0.5861, 0.3689], ["O", 0.4071, 0.9922, 0.6586], ["Al", 0.5336, 0.81, 0.7248], ["Al", 0.097, 0.3446, 0.2747], ["O", 0.959, 0.9135, 0.41], ["Al", 0.2386, 0.0046, 0.5603], ["Al", 0.8142, 0.622, 0.7442], ["O", 0.5098, 0.7566, 0.4788], ["O", 0.6637, 0.9579, 0.276], ["Al", 0.2734, 0.0781, 0.6684], ["O", 0.3939, 0.8373, 0.8437], ["O", 0.3186, 0.4982, 0.4183], ["O", 0.5768, 0.6574, 0.6115], ["O", 0.0133, 0.4952, 0.8055], ["O", 0.1353, 0.9363, 0.3198], ["O", 0.4471, 0.7817, 0.6664], ["Al", 0.0559, 0.5634, 0.7354], ["O", 0.7934, 0.7556, 0.495], ["Al", 0.3137, 0.8551, 0.7132], ["O", 0.6144, 0.0328, 0.8894], ["Al", 0.9084, 0.0488, 0.3993], ["O", 0.9624, 0.3795, 0.7232], ["O", 0.0156, 0.2744, 0.8592], ["O", 0.6272, 0.6723, 0.4063], ["Al", 0.0358, 0.7231, 0.636], ["Al", 0.0693, 0.1552, 0.737], ["Al", 0.4627, 0.5851, 0.372], ["O", 0.636, 0.3171, 0.5074], ["O", 0.1585, 0.1569, 0.6813], ["O", 0.3554, 0.1303, 0.5102], ["O", 0.5077, 0.2344, 0.4143], ["Al", 0.3519, 0.139, 0.8517], ["O", 0.2762, 0.957, 0.4108], ["O", 0.9997, 0.9827, 0.7645], ["Al", 0.3642, 0.5796, 0.4823], ["O", 0.4926, 0.9404, 0.751], ["O", 0.817, 0.1619, 0.5327], ["O", 0.7098, 0.4401, 0.772], ["O", 0.7995, 0.1018, 0.3622], ["O", 0.5209, 0.1843, 0.8266], ["Al", 0.627, 0.8386, 0.6247], ["Al", 0.3116, 0.9713, 0.3435], ["O", 0.8732, 0.7262, 0.614], ["O", 0.6978, 0.9222, 0.8032], ["O", 0.9305, 0.2186, 0.253], ["O", 0.6959, 0.856, 0.6959], ["Al", 0.6952, 0.3266, 0.8253], ["O", 0.7538, 0.227, 0.4444], ["O", 0.9689, 0.717, 0.7975], ["H", 0.184, 0.5229, 0.2105], ["H", 0.2755, 0.2806, 0.2433], ["H", 0.6534, 0.9389, 0.2387], ["H", 0.2694, 0.7792, 0.2803], ["H", 0.515, 0.6025, 0.887], ["H", 0.4563, 0.0567, 0.9179], ["H", 0.9872, 0.3004, 0.8911], ["H", 0.7104, 0.0879, 0.9016]]}, "definitions": "The barrier for holes is the channel's valence edge less the insulator's, and that for electrons is the insulator's conduction edge less the channel's. By our own rule, the glass's valence edge passes over one filled level for every 20 anions, which in oxides usually puts it 0.2 to 0.7 eV under the highest, and with nitrogen can put it further. Its conduction edge passes over up to as many empty levels that are spread over fewer than ten atoms.", "run_times": ["r²SCAN and HSE06 on the channel in our DFT code, 2 runs (3 to 12 atoms): 22 to 28 s each on 16 vCPUs (AMD EPYC, Intel Xeon).", "melt, quench and vibrations of the glass with PET-MAD, 6 runs (125 atoms): 1,057 to 2,979 s each on 4 vCPUs (AMD EPYC, Intel Xeon).", "r²SCAN relaxation of the glass in our DFT code, 6 runs (125 atoms): 115 to 722 s each on 16 vCPUs (AMD EPYC, Intel Xeon).", "levels of the glass in our DFT code, once with HSE06 and twice with dielectric-dependent PBE0, 6 runs (125 atoms): 191 to 329 s each on 16 vCPUs (AMD EPYC).", "melt and quench of the film with PET-MAD, 16 runs (142 atoms): 2,288 to 2,883 s each on 4 vCPUs (AMD EPYC).", "relaxation of the sheet on the film with PET-MAD and D3, 16 runs (178 atoms): 428 to 734 s each on 4 vCPUs (AMD EPYC).", "r²SCAN+rVV10 relaxation of the stack in our DFT code, 16 runs (178 atoms): 55 to 167 s each on 16 vCPUs (AMD EPYC, Intel Xeon)."]}